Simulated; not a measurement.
{"formula": "Hf3FeN", "space_group": "Cmcm", "property": "orbital make-up of the electronic states", "method": {"name": "r²SCAN, with Löwdin's projections of the states", "program": "our DFT code", "known_error": "In our tests on 61 crystals, our DFT code and VASP agreed within 0.05 eV on a centre and 1 point on a share nine times in ten, but another choice of orbitals often changes a share by 10 to 60% of itself, and typically moves a centre by 0.1 eV, or by 0.3 for an early metal's d and 0.7 for a metal's p."}, "notes": ["Our DFT code projects the states on free atoms' orbitals, made orthogonal by Löwdin's method, and our own script averages over energy, so counts and shares are approximate.", "A shell's centre is the mean energy of the middle 80% of its filled states, over all its element's atoms, and its marks are the means around their 10% and 90% points. Its count includes its share of the bonds, so a formally empty shell has one too.", "What a shell has below the lowest energy that is counted, as in the 2s bands of N, O and F, is left out, so its count can be short.", "Energies are from the Fermi level, and states are counted down to −12 eV. A shell may have gaps between its marks, so its centre is a mean and needn't be a level. Weight in a distant band can pull a mark far out, and the centre too.", "Densities of states are of both spins, and are converged to about 5%, except beside narrow peaks and in dips. Those at the Fermi level are averaged over about 0.1 eV, so beside a steep edge they take in its tail.", "The rest of the states lies in shells that aren't named, such as most elements' outer s, or in no orbital, as between the atoms. Most metals' empty p shells aren't projected on, so their neighbours' counts and shares take in part of that weight.", "These states are calculated without spin–orbit coupling, which would split Hf 5d.", "The remaining notes are on the crystal's structure and ground state.", "r²SCAN can give a metal moments that are too large, or that the real one lacks, and can choose the wrong order."], "values": {"filled_shells": {"Hf 5d": {"electrons_per_atom": 2.9, "centre_eV": -2.23, "lower_mark_eV": -5.4, "upper_mark_eV": -0.4}, "Fe 3d": {"electrons_per_atom": 6.8, "centre_eV": -1.85, "lower_mark_eV": -2.9, "upper_mark_eV": -0.6}, "N 2p": {"electrons_per_atom": 4.1, "centre_eV": -4.95, "lower_mark_eV": -6.2, "upper_mark_eV": -2.6}}, "states_at_the_fermi_level_per_eV_per_atom": 0.57, "mean_states_per_eV_per_atom_in_ranges_from_the_fermi_level": {"−1.5 to 0 eV": 0.85, "−0.3 to 0 eV": 0.62, "0 to 0.3 eV": 0.56, "0 to 1.5 eV": 0.53}, "shares_at_the_fermi_level_percent": {"Hf 5d": 61, "Fe 3d": 23, "N 2p": 2, "the rest": 14}, "states_at_the_fermi_level_per_eV_per_atom_of_its_element": {"Hf 5d": 0.57, "Fe 3d": 0.65, "N 2p": 0.053}}, "structure": {"cell": {"a": 3.265, "b": 11.15, "c": 8.572}, "sites": [["Hf", "4c", 0, 0.0616, 0.25], ["Hf", "8f", 0, 0.3657, 0.0616], ["Fe", "4c", 0, 0.7428, 0.25], ["N", "4a", 0, 0, 0]], "relaxed_in": "r²SCAN", "starting_structure": "a calculated one, made by putting other elements into a structure from the Materials Project or the Crystallography Open Database and relaxing it with the learned potential PET-OMat"}, "ground_state": {"method": "r²SCAN", "program": "our DFT code", "energy_above_hull_meV_per_atom": 32, "magnetic_order": "antiferromagnetic"}, "notes_on_the_results": {"notes": ["Within 1.5 eV of the Fermi level the density of states, per eV and atom and averaged over about 0.1 eV, is highest (1.07) at −1.35 eV. It stays above half of that from −2.98 to +0.23 eV, which reaches beyond those 1.5 eV. Within 1.5 eV of the Fermi level it is lowest (0.32) at +0.35 eV."]}, "run_times": {"this_property": ["Our DFT code, r²SCAN single point with density of states (10 atoms, 484 k-points, 3,528-point k-mesh for the density of states, spin-polarised): 4.0 min on 16 vCPUs (AMD EPYC)."]}}